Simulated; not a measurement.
{"formula": "RbTiF4", "space_group": "P4/mbm", "property": "relaxed structure and formation energy", "method": {"name": "r²SCAN+U (U = 1.4 eV on Ti)", "program": "dft", "known_error": "On oxides and halides with a U in our tests, it missed measured formation enthalpies by 0.03 eV per atom and volumes by 1% on average. Its competing phases and elements may have used any of our builds. Put on one zero, their energies agreed within 0.13 meV per atom in nine of ten, but about one magnetic run in fifty ended in another state."}, "notes": ["A learned potential took the relaxation's first steps, and DFT finished it. No distortion of lower symmetry was looked for, except any that an order of spins or orbitals brings, so the crystal may be unstable against one.", "The hull is built from a list of measured and predicted phases of these elements, in the same method. Most of those were relaxed by a learned potential and then loosely by DFT, which in a few left the potential's cell as it was.", "The energies of the metals with a U, and of O₂, F₂ and Cl₂, each have a shift that is fitted to measured formation enthalpies.", "In our tests on fluorides of Cr and Co, the method favoured the metal's higher valence by about 0.2 eV per metal atom, which bears on the energy above the hull.", "A label such as F1 counts that element's sites, in the structure's order.", "The formation energy is relative to bcc Rb, Ti's fitted energy and F₂'s fitted energy.", "In our tests on five chlorides and bromides, the gap in r²SCAN with a U was up to 1.5 eV too narrow. We have tested no fluoride, whose gap may be several eV too narrow.", "r²SCAN+U can choose the wrong magnetic order, or give one to a crystal that really has none.", "A U can give moments to a compound with one d electron that really has none, as it does the metal SrVO₃, and VO₂, whose ions really pair."], "caution": "Some of these results are doubtful; see the notes after them.", "structure": {"cell": {"a": 5.474, "c": 6.444}, "sites": [["Rb", "2c", 0, 0.5, 0.5], ["Ti", "2a", 0, 0, 0], ["F", "4e", 0, 0, 0.2956], ["F", "4g", 0.1792, 0.6792, 0]], "relaxed_in": "r²SCAN+U (U = 1.4 eV on Ti)", "before_relaxation": {"source": "a calculated one from the Alexandria database", "space_group": "P4/mbm", "cell": {"a": 5.528, "c": 6.635}, "sites": [["Rb", "2c", 0, 0.5, 0.5], ["Ti", "2a", 0, 0, 0], ["F", "4e", 0, 0, 0.2931], ["F", "4g", 0.1954, 0.6954, 0]]}}, "values": {"formation_energy_eV_per_atom": -3.526, "energy_above_hull_meV_per_atom": 15, "band_gap_eV": 2.19, "gap_is_direct": false, "least_direct_gap_eV": 2.2, "density_g_per_cm3": 3.6, "volume_Å3_per_atom": 16.09, "magnetic_order": "antiferromagnetic", "kind_of_order_is_decided_in_this_method": true, "net_moment_μB_per_formula_unit": 0.0, "dimensions_of_bonding": 3, "is_polar": false, "nearest_neighbours_Å": {"Ti–F": 1.9, "Rb–F": 3.04}, "neighbours": {"Rb": "12 F (8 at 3.04 and 4 at 3.51 Å) [4 more F at 4.07 Å]", "Ti": "6 F (2 at 1.90 and 4 at 2.01 Å) [TiF₆ octahedron]", "F1": "1 Ti at 1.90 Å and 4 Rb at 3.04 Å", "F2": "2 Ti at 2.01 Å (148° apart) and 2 Rb at 3.51 Å"}, "shortest_distances_of_other_pairs_Å": {"Rb–Rb": 3.87, "Ti–Ti": 3.87}, "lowest_mixture_of_other_formulas": [{"formula": "Rb2TiF5", "space_group": "C2/m", "share_of_atoms": 0.667, "formation_energy_eV_per_atom": -3.403, "structure_is_from": "OQMD"}, {"formula": "TiF3", "space_group": "C2/c", "share_of_atoms": 0.333, "formation_energy_eV_per_atom": -3.682, "structure_is_from": "the Materials Project"}], "energy_above_that_mixture_meV_per_atom": -30}, "notes_on_the_results": {"notes": ["Through its 6 F, Ti shares corners with 4 Ti (Ti–F–Ti 148°). That count leaves out Rb.", "The crystal lies 15 meV per atom above another structure of this formula, one built by analogy with a form of CsTiF₄, in space group P4/nmm. That structure has a formation energy of −3.541 eV per atom and 15.9 Å³ per atom, and is listed with 24 atoms in its primitive cell. On its own mesh of k-points, that structure's gap is 2.3 eV in r²SCAN+U (a full calculation may find another magnetic order, and a gap that differs by about 1 eV).", "In rougher runs, whose k-points may differ, another magnetic order lies only 1.9 meV per Ti above the one that is given, and has a gap in r²SCAN+U that is about 0.4 eV narrower.", "Occupations of the d shells' natural orbitals, out of 1 for each spin, with U = 1.4 eV on Ti: Ti, majority 0.99, 0.21, 0.15, 0.10 × 2 and minority 0.19, 0.15, 0.09 × 2, 0.06.", "The electrons with a U may settle in several states, and this is the lowest that a search found in this cell.", "The band gap is indirect, from R to Z. The least direct gap lies at a point near k = (0.38, 0.38, 0.5). Here k is in the reciprocal axes of the conventional cell."]}, "run_times": {"relaxation_and_ground_state": ["The learned potential PET-MAD, first guess at the structure, which DFT may not use (12 atoms): 9 s on 4 vCPUs (AMD EPYC).", "r²SCAN+U single point, 19 runs: from 5 s (12 atoms, 54 k-points, light settings) to 39 s (12 atoms, 192 k-points, spin-polarised) on 4 vCPUs (Intel Xeon), summing to 5.5 min.", "r²SCAN+U search for the lowest filling of the orbitals, 3 runs (12 atoms, 3×3×3 k-mesh, spin-polarised, light settings): 11 s to 4.0 min each on 4 vCPUs (Intel Xeon), summing to 5.9 min.", "r²SCAN+U relaxation (12 atoms, 54 k-points, spin-polarised, 7 steps): 20 s on 4 vCPUs (Intel Xeon).", "r²SCAN+U relaxation (12 atoms, 54 k-points, spin-polarised, 7 steps): 12 s on 16 vCPUs (Intel Xeon).", "r²SCAN+U single point with band energies, 2 runs (12 atoms, 192 k-points, spin-polarised): 10 s (bands at 48 k-points) and 11 s (bands at 22 k-points) on 16 vCPUs.", "Together these used 56 vCPU-minutes."]}}